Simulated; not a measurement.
{"formula": "NiNb3(PO4)6", "space_group": "P1", "property": "band gap and magnetic moments under pressure", "method": {"name": "r²SCAN+U (U = 2.4 eV on Ni), from cells of slightly less and more volume with the shape and atoms relaxed, at 0 K", "program": "dft", "known_error": "In our tests of r²SCAN on nine mostly stiff crystals without moments, the gap's dE/d ln V was on average 1.0 eV from the measured one and its dE/dP 7 meV per GPa, though a soft crystal's error per GPa can be many times that, and those tests say nothing of a magnet's slopes."}, "notes": ["The remaining notes are on the crystal's structure and ground state.", "In our tests on oxides, the gap in r²SCAN with a U missed measured ones by 0.5 eV on average, and was about as often too wide as too narrow.", "r²SCAN+U can choose the wrong magnetic order, or give one to a crystal that really has none.", "With a U, an order of the d orbitals can distort a crystal far more than it really does."], "caution": "The crystal's structure or ground state is in some doubt; see the notes after the results.", "structure": {"cell": {"a": 8.495, "b": 8.541, "c": 8.846, "alpha": 61.44, "beta": 89.73, "gamma": 60.43}, "sites": [["Ni", "1a", 0, 0, 0], ["Nb", "1a", 0.2113, 0.5693, 0.645], ["Nb", "1a", 0.4933, 0.0089, 0.4874], ["Nb", "1a", 0.7068, 0.5782, 0.1316], ["P", "1a", 0.1033, 0.0702, 0.2999], ["P", "1a", 0.3087, 0.07, 0.8205], ["P", "1a", 0.373, 0.5144, 0.3063], ["P", "1a", 0.6125, 0.5014, 0.8136], ["P", "1a", 0.8243, 0.8029, 0.3036], ["P", "1a", 0.8824, 0.8064, 0.8145], ["O", "1a", 0.0707, 0.669, 0.7883], ["O", "1a", 0.1199, 0.0479, 0.1401], ["O", "1a", 0.1361, 0.8725, 0.4735], ["O", "1a", 0.1486, 0.0383, 0.8392], ["O", "1a", 0.1965, 0.682, 0.1516], ["O", "1a", 0.2575, 0.2845, 0.7946], ["O", "1a", 0.2603, 0.1006, 0.337], ["O", "1a", 0.3512, 0.4968, 0.4858], ["O", "1a", 0.3524, 0.0823, 0.6469], ["O", "1a", 0.4413, 0.2932, 0.3397], ["O", "1a", 0.4446, 0.4808, 0.7864], ["O", "1a", 0.4932, 0.8901, 0.9791], ["O", "1a", 0.5435, 0.5367, 0.2787], ["O", "1a", 0.5571, 0.7171, 0.6418], ["O", "1a", 0.5988, 0.5355, 0.9715], ["O", "1a", 0.6358, 0.9267, 0.3354], ["O", "1a", 0.7238, 0.9265, 0.6409], ["O", "1a", 0.7997, 0.323, 0.8406], ["O", "1a", 0.8134, 0.6493, 0.2657], ["O", "1a", 0.8418, 0.9718, 0.1501], ["O", "1a", 0.8549, 0.6417, 0.9682], ["O", "1a", 0.8743, 0.9679, 0.8453], ["O", "1a", 0.913, 0.2703, 0.2651], ["O", "1a", 0.9825, 0.659, 0.4823]], "relaxed_in": "r²SCAN+U (U = 2.4 eV on Ni)", "starting_structure": "a calculated one from the Materials Project"}, "values": {"gap_slope_with_pressure_meV_per_GPa": null, "gap_slope_with_log_volume_eV": null, "least_direct_gap_slope_with_log_volume_eV": null, "log_moment_slope_with_log_volume": null, "hydrostatic_bulk_modulus_GPa": null}, "ground_state": {"method": "r²SCAN+U", "program": "dft", "energy_above_hull_meV_per_atom": 12, "band_gap_eV": 0.51, "magnetic_order": "ferromagnetic", "kind_of_order_is_decided_in_this_method": false}, "notes_on_the_results": {"notes": ["Under pressure the cell's shape doesn't follow smoothly, so the numbers that follow may be far off, and don't count as results. With 2% less and more volume (steps of 0.02 in ln V), and the shape and atoms relaxed, in the same magnetic order, the pressure changes by +1.09 and −1.17 GPa, which is a bulk modulus of 56.4 GPa. Each 1% of volume changes a by 0.27%, b by 0.29% and c by 0.42%, and the angles too. The r²SCAN+U gap changes by +69 meV when squeezed and by −81 meV when stretched. Those make no single slope, as the top of the valence bands moves to another k-point when stretched. The squeezed side alone gives a dE/d ln V of −3.43 eV and the stretched side −4.06, and neither counts as a result. The least direct gap changes by +65 meV when squeezed and by −71 meV when stretched, so its dE/d ln V is −3.40 eV and its dE/dP is 60.4 meV per GPa. The integral of the spin density's size, which is 0.05 μB per atom, changes by −4.10% when squeezed and by +5.09% when stretched, so d ln m/d ln V is 2.30. The net moment doesn't change.", "The remaining notes are on the crystal's structure and ground state.", "The crystal's relaxation began in space group R3 with 34 atoms in the primitive cell, and didn't keep that symmetry.", "The magnetic order is undecided, since the lowest states are too close to rank with confidence. The spins lie 8.5 Å or more apart and hardly couple, so they would be paramagnetic at all but the lowest temperatures."]}, "run_times": {"this_property": ["r²SCAN+U relaxation in a fixed cell, 11 runs (34 atoms, 108 k-points, spin-polarised): from 2.1 min (1 step) to 9.7 min (9 steps) on 16 vCPUs (AMD EPYC), summing to 72 min.", "r²SCAN+U single point with band energies, 3 runs (34 atoms, 108 k-points, bands at 51 k-points, spin-polarised): 2.0 to 2.3 min each on 16 vCPUs (AMD EPYC), summing to 6.3 min.", "Together these used 21 vCPU-hours."]}}